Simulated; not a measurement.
{"formula": "Na2BaSi4", "space_group": "Ima2", "property": "refractive index and optical absorption", "method": {"name": "r²SCAN by independent particles, moved to HSE06's gap, without excitons, local fields, phonons or spin–orbit coupling", "program": "dft", "known_error": "In our tests on 54 crystals with direct gaps over 1.2 eV, it missed the refractive index measured below the gap by 3% on average, while Abbe numbers were about a quarter too high, and absorption near the edge was often only half the measured."}, "notes": ["The onsets share the error of HSE06's gap. In our tests on 150 semiconductors to which it gave 1 to 4 eV, HSE06 missed the measured gap by 0.3 eV on average, and was up to about 1 eV too narrow in ionic ones.", "The remaining notes are on the crystal's structure and ground state.", "The gap in r²SCAN is typically 20 to 30% too narrow, by our tests."], "caution": "Some of these results are doubtful; see the notes after them.", "structure": {"cell": {"a": 9.521, "b": 18.062, "c": 8.566}, "sites": [["Na", "4a", 0, 0, 0], ["Na", "4b", 0.25, 0.1243, 0.1659], ["Na", "8c", 0.0331, 0.226, 0.5021], ["Ba", "4a", 0, 0, 0.4995], ["Ba", "4b", 0.25, 0.6669, 0.3312], ["Si", "4b", 0.25, 0.0273, 0.7777], ["Si", "4b", 0.25, 0.1187, 0.5752], ["Si", "4b", 0.25, 0.5468, 0.7246], ["Si", "4b", 0.25, 0.635, 0.9376], ["Si", "8c", 0.1214, 0.6596, 0.7043], ["Si", "8c", 0.1222, 0.1405, 0.8106]], "relaxed_in": "r²SCAN", "starting_structure": "a measured one from the Crystallography Open Database"}, "values": {"refractive_index_at_long_wavelengths": 3.19, "electronic_permittivity": 10.2, "refractive_index_at_589_nm": 4.25, "refractive_index_at_589_nm_by_polarisation": {"along a": 4.3, "along b": 4.17, "along c": 4.29}, "birefringence_at_long_wavelengths": 0.08, "birefringence_at_589_nm": 0.124, "abbe_number": null, "onset_of_direct_absorption_at_1_per_μm_eV": 1.88, "onset_above_band_gap_eV": 0.31, "onset_of_direct_absorption_at_10_per_μm_eV": 2.03, "direct_absorption_at_589_nm_per_μm": 12, "efficiency_of_an_ideal_solar_cell_0.5_μm_thick_by_direct_absorption_percent": 22.8}, "ground_state": {"method": "r²SCAN", "program": "dft", "energy_above_hull_meV_per_atom": 0, "magnetic_order": "none"}, "notes_on_the_results": {"notes": ["Every transition is moved up by 0.26 eV, which makes the least direct gap 1.70 eV, as in HSE06. The band gap in HSE06 is 1.56 eV, and without phonons nothing is absorbed between the two.", "The transition across r²SCAN's least direct gap, at Γ, is weak: its Kane energy 2|p|²/m is 0.62 eV, as a mean over polarisations (1.8 along a, 0.00 along b and 0.00 along c). The first transition at that point whose mean Kane energy is 1 eV or more lies 0.63 eV higher.", "Some polarisation reaches 1 per μm at 1.71 eV, and at 1.96 eV all of them do, a spread of 0.26 eV. By axis, it is first reached at 1.71 eV along a, 1.96 eV along b and 1.94 eV along c.", "Up to 9 eV, the mean ε₂, smoothed, has a peak of 19 at 3.0 eV.", "Light of 589 nm lies above the direct gap, so the index there is the real part of a complex one, which we haven't tested and which can change fast with the wavelength. The mean index rises by 0.4985 from 656 to 486 nm, for an Abbe number of 6.5, which doesn't count, since the crystal absorbs at or near those wavelengths.", "Sunlight (AM1.5G) offers 26.8 mA/cm² above the band gap of 1.56 eV, of which a film 500 nm thick on a mirror, with no reflection at its front, absorbs 19.7 by direct transitions. With only the radiative loss of a perfect absorber with that gap, a film's efficiency would be 22.8%."]}, "run_times": {"this_property": ["HSE06 single point with band energies (28 atoms, 3×3×3 k-mesh, bands at 7 k-points): 2.1 min on 32 vCPUs (AMD EPYC).", "r²SCAN single point with independent-particle optics, 2 runs (28 atoms, 32 k-points): 65 s (1 k-point for the optics, 62 empty bands) and 23 min (152 empty bands) on 4 vCPUs (AMD EPYC).", "Together these used 2.7 vCPU-hours."]}}